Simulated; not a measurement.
{"formula": "Ag3Sc3ZrSe8", "space_group": "R-3m", "property": "spin–orbit splittings at the band edges", "method": {"name": "r²SCAN with spin–orbit coupling", "program": "dft", "known_error": "In our tests on 11 semiconductors with no atom heavier than tellurium, r²SCAN's split-off energies were typically 5% under the measured ones (in Carrier and Wei, arXiv:cond-mat/0403409), while its gaps are usually too narrow, and its spin splittings have had only one test against measurement (Sakano et al., arXiv:1205.3005)."}, "notes": ["The bands, and so the gap, were made self-consistent with spin–orbit coupling, with no atom moved.", "The crystal has an inversion, which with time reversal keeps every level twofold, so no band's spins are split.", "Coordinates of k are in the reciprocal axes of the conventional cell.", "The remaining notes are on the crystal's structure and ground state.", "r²SCAN puts Cu's and Ag's filled d levels too high, so such a compound's gap is typically 0.6 to 1.1 eV too narrow, and can close."], "values": {"r²SCAN_gap_without_the_coupling_eV": 1.05, "r²SCAN_gap_with_the_coupling_eV": 0.94, "valence_top_at": "zone-boundary point k = (0, 0, 1.5)", "conduction_bottom_at": "Γ", "valence_spin_splitting_meV": 0, "valence_spin_splitting_coefficient_α_eV_Å": 0, "conduction_spin_splitting_meV": 0, "conduction_spin_splitting_coefficient_α_eV_Å": 0}, "structure": {"cell": {"a": 7.803, "c": 19.894}, "sites": [["Ag", "9d", 0.5, 0, 0.5], ["Sc", "9e", 0.5, 0, 0], ["Zr", "3a", 0, 0, 0], ["Se", "6c", 0, 0, 0.2563], ["Se", "18h", 0.1668, 0.8332, 0.5902]], "relaxed_in": "r²SCAN", "starting_structure": "a calculated one from the Alexandria database"}, "ground_state": {"method": "r²SCAN", "program": "dft", "energy_above_hull_meV_per_atom": 38, "magnetic_order": "none"}, "notes_on_the_results": {"notes": ["Without the coupling, the conduction edge at Γ has three levels within 143 meV. With it, the second pair of levels there lies 6.0 meV higher than the first, and the third 148 meV higher. The closest fit to one threefold level has a split-off energy of 9.5 meV. That doesn't count as a value, since unrelated levels can fit so small an energy by chance.", "Without the coupling, the valence edge isn't a threefold level that lies clear of the other bands, so it gets no split-off energy."]}, "run_times": {"this_property": ["r²SCAN+SOC single point with band energies (15 atoms, 3×3×3 k-mesh, with a search for the band edges over many further k-points): 14 s on 16 vCPUs (AMD EPYC)."]}}